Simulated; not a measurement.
{"formula": "VO", "space_group": "Pmmn", "property": "sound speeds, the Debye temperature, and rough estimates of the thermal conductivity", "method": {"name": "Christoffel's equation for sound, starting from the crystal as relaxed in r²SCAN+rVV10", "program": "dft", "run_in": "r²SCAN+rVV10", "by_quantity": ["Debye temperature, longitudinal speed of sound, transverse speed of sound: r²SCAN+rVV10, from the elastic constants"], "in_general": "The elastic constants, from strained cells in the ground state's own method, give the speeds and the Debye temperature. Cahill's model gives the conductivity of a glass, and Slack's formula a rough one for the crystal, with no scattering calculated and the anharmonicity guessed from Poisson's ratio. In our test on 51 measured crystals, with r²SCAN's elastic constants, Slack's was typically off by a factor of 2.6, either way. The ground state's own program gives the stresses. Our own scripts fit the elastic constants to them, and apply the published formulas.", "caveats": ["Real VO has many of both its V and its O sites empty. This is the ideal structure, with none empty."]}, "structure": {"origin_choice": 2, "cell": {"a": 3.145, "b": 4.227, "c": 2.894}, "sites": [["V", "2a", 0.25, 0.25, 0.2032], ["O", "2b", 0.25, 0.75, 0.2922]], "relaxed_in": "r²SCAN+rVV10", "starting_structure": "a calculated one from the Materials Project"}, "values": {"longitudinal_sound_speed_of_a_polycrystal_in_km/s": 7.53, "shear_sound_speed_of_a_polycrystal_in_km/s": 4.18, "Debye_mean_of_the_sound_speeds_in_km/s": 4.42, "highest_sound_speed_in_any_direction_in_km/s": 9.36, "lowest_sound_speed_in_any_direction_in_km/s": 2.93, "acoustic_impedance_of_a_polycrystal_in_MRayl": 43.5, "Debye_temperature_from_the_elastic_constants_in_K": 619, "least_lattice_thermal_conductivity_at_300_K_by_Cahill's_model_in_W/(m_K)": 1.48, "lattice_thermal_conductivity_at_300_K_by_Slack's_formula_in_W/(m_K)": 26.1}, "notes_on_the_results": {"notes": ["Sound, from the elastic constants by the DFT code's r²SCAN+rVV10: in a polycrystal 7.53 km/s lengthwise and 4.18 in shear, from a bulk modulus of 193 GPa, a shear modulus of 101 GPa and a density of 5.78 g/cm³. Its acoustic impedance is 43.5 MRayl.", "The three waves' speeds in km/s are 8.46, 6.16 and 3.01 along a; 8.82, 3.01 and 2.93 along b; 7.19, 6.16 and 2.93 along c. Over all directions they range from 2.93 to 9.36.", "Debye temperature: 619 K, from a mean speed of 4.42 km/s, which is over the single crystal's directions and weights the slowest waves most.", "Cahill's model gives 1.48 W/(m K) at 300 K for the conductivity that its lattice would have as a glass, which is roughly the least that it could have.", "Slack's formula gives 26 W/(m K) at 300 K, for 4 atoms in the primitive cell and a Grüneisen parameter of 1.64, which is only guessed from Poisson's ratio, 0.28. No scattering of phonons was calculated."]}, "run_times": {"this_calculation": ["r²SCAN+rVV10 relaxation in a fixed cell for the elastic constants, 7 runs (8 atoms, 240 k-points, spin-polarised): from 6 s (1 step) to 56 s (5 steps) on 16 vCPUs (Intel Xeon), summing to 2.3 min."]}}